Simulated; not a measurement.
{"material": "Si₀.₉₆₈₇₅Ge₀.₀₃₁₂₅/Si₀.₂₅Ge₀.₇₅ on Si₀.₂₅Ge₀.₇₅(001)", "family": "junctions of silicon, germanium and tin", "design": {"substrate": "Si0.25Ge0.75", "face": "001", "first": "Si0.96875Ge0.03125", "second": "Si0.25Ge0.75"}, "junction": "Si₀.₉₆₈₇₅Ge₀.₀₃₁₂₅/Si₀.₂₅Ge₀.₇₅ on Si₀.₂₅Ge₀.₇₅(001)", "substrate": "Si0.25Ge0.75", "face": "001", "method": "VASP. Each layer is strained to the substrate's lattice and relaxed in r²SCAN+rVV10. Its band edges are HSE06's, plus the shift that spin–orbit coupling gives the valence edge in r²SCAN. A superlattice of the two, relaxed in r²SCAN, lines them up. An alloy's conduction edge is the centre of its lowest unfolded valley. Its valence edge comes from the centre of its cell's three top levels, split again by the standard three-band formula, with its parents' calculated splitting under this strain and the cell's own strength of spin–orbit coupling.", "check_against_measurements": {"summary": "Against 19 measured junctions on (001), the barrier for holes missed by 0.10 eV on average, which passed narrowly. Most were measured by only one laboratory each, 17 have pure silicon as one side, and only three differ in tin, by up to 10%. The four barriers for electrons all join silicon to alloys with at most 35% germanium, so those in germanium-rich or tin alloys are unchecked, as are junctions of germanium with its tin alloys, the (110) face and the gaps.", "properties": {"barrier for holes": {"bar": "met", "least_change_taken_as_resolved": "0.2 eV"}, "barrier for electrons": {"bar": "missed, with only four measured junctions against the six needed, though those were 0.05 eV off on average", "least_change_taken_as_resolved": "0.2 eV"}}}, "limits": "The atoms are at rest and the interfaces abrupt. Each layer is taken as coherent and uniform, whether or not it could be grown so. This method's gaps are mostly too small, by up to about 0.3 eV in cubic III–V compounds, 0.5 in cubic II–VI ones and 0.9 in ZnO, so it can close a narrow gap that is really open. Against the centre of the top levels in cells of 256 atoms, in r²SCAN without spin–orbit coupling, an alloy's valence edge was mostly within 0.04 eV, but up to 0.12 too low in alloys of very unlike anions, whose highest, partly localised level lay up to 0.18 above it. The small cell also mixes the valleys, so the conduction edge can lie 0.3 eV above the cell's lowest level, and is then uncertain by about 0.1.", "definition": "A barrier is the step in energy that a carrier meets in passing from the first layer into the second, as the mean of the superlattice's two interfaces. For electrons it is the second layer's conduction edge less the first's, and for holes the first layer's valence edge less the second's.", "barriers_eV": {"HSE06": {"electrons": 0.672, "holes": -0.3}, "HSE06 with spin–orbit coupling": {"electrons": 0.672, "holes": -0.376}}, "alignment_as_calculated": "of type II, with electrons in the first layer and holes in the second, whose edges lie 0.25 eV apart", "first_layer": {"material": "Si0.96875Ge0.03125", "cell": "one special quasirandom structure of 32 atoms", "unstrained_a_by_Vegards_law_A": 5.439, "mean_strain_in_plane_percent": 2.89, "strain_along_growth_axis_percent": -2.27, "mean_tensile_stress_in_plane_GPa": 4.9, "mean_bond_lengths_A": {"Si–Ge": 2.415, "Si–Si": 2.381}, "band_gap_eV": {"HSE06": 0.63, "HSE06 with spin–orbit coupling": 0.629}, "HSE06_valleys_above_conduction_edge_eV": {"Δ": [0.47, 0.47, 0.0], "X": [0.59, 0.59, 0.18], "L": [1.09, 1.09, 1.09, 1.09], "Γ": [2.29]}, "splitting_of_top_two_valence_bands_from_its_parents_under_this_strain_eV": 0.347, "small_cells_own_highest_level_above_the_valence_edge_eV": -0.004, "structure_before_relaxing": {"cell_A": [[7.914, 0.0, 0.0], [0.0, 7.914, 0.0], [0.0, 0.0, 10.591]], "symbols": ["Si", "Si", "Si", "Si", "Si", "Si", "Si", "Si", "Si", "Si", "Si", "Si", "Si", "Si", "Si", "Si", "Si", "Si", "Si", "Si", "Si", "Si", "Si", "Si", "Si", "Si", "Si", "Si", "Si", "Ge", "Si", "Si"], "positions_A": [[0.0, 0.0, 0.662], [1.978, 0.0, 1.986], [1.978, 1.978, 3.31], [0.0, 1.978, 4.634], [0.0, 0.0, 5.957], [1.978, 0.0, 7.281], [1.978, 1.978, 8.605], [0.0, 1.978, 9.929], [0.0, 3.957, 0.662], [1.978, 3.957, 1.986], [1.978, 5.935, 3.31], [0.0, 5.935, 4.634], [0.0, 3.957, 5.957], [1.978, 3.957, 7.281], [1.978, 5.935, 8.605], [0.0, 5.935, 9.929], [3.957, 0.0, 0.662], [5.935, 0.0, 1.986], [5.935, 1.978, 3.31], [3.957, 1.978, 4.634], [3.957, 0.0, 5.957], [5.935, 0.0, 7.281], [5.935, 1.978, 8.605], [3.957, 1.978, 9.929], [3.957, 3.957, 0.662], [5.935, 3.957, 1.986], [5.935, 5.935, 3.31], [3.957, 5.935, 4.634], [3.957, 3.957, 5.957], [5.935, 3.957, 7.281], [5.935, 5.935, 8.605], [3.957, 5.935, 9.929]]}, "structure_after_relaxing": {"cell_A": [[7.914, 0.0, 0.0], [0.0, 7.914, 0.0], [0.0, 0.0, 10.631]], "symbols": ["Si", "Si", "Si", "Si", "Si", "Si", "Si", "Si", "Si", "Si", "Si", "Si", "Si", "Si", "Si", "Si", "Si", "Si", "Si", "Si", "Si", "Si", "Si", "Si", "Si", "Si", "Si", "Si", "Si", "Ge", "Si", "Si"], "positions_A": [[0.003, -0.0, 0.67], [1.978, 0.0, 1.993], [1.978, 1.975, 3.317], [0.004, 1.975, 4.646], [0.001, 0.0, 5.981], [1.978, 0.0, 7.309], [1.978, 1.978, 8.637], [0.003, 1.974, 9.972], [-0.0, 3.957, 0.664], [1.978, 3.957, 1.992], [1.978, 5.939, 3.317], [0.004, 5.939, 4.646], [0.025, 3.957, 5.96], [1.978, 3.957, 7.308], [1.978, 5.936, 8.637], [0.003, 5.939, 9.972], [3.954, -0.0, 0.67], [5.935, -0.0, 1.994], [5.935, 1.979, 3.323], [3.953, 1.975, 4.646], [3.956, 0.0, 5.981], [5.935, -0.0, 7.31], [5.935, 1.954, 8.658], [3.954, 1.974, 9.972], [3.957, 3.957, 0.664], [5.935, 3.957, 1.993], [5.935, 5.935, 3.323], [3.953, 5.939, 4.646], [3.932, 3.957, 5.96], [5.935, 3.957, 7.309], [5.935, 5.96, 8.658], [3.954, 5.939, 9.972]]}}, "second_layer": {"material": "Si0.25Ge0.75", "cell": "one special quasirandom structure of 32 atoms", "unstrained_a_by_Vegards_law_A": 5.596, "mean_strain_in_plane_percent": 0.0, "strain_along_growth_axis_percent": -0.19, "mean_tensile_stress_in_plane_GPa": 0.2, "mean_bond_lengths_A": {"Ge–Ge": 2.441, "Si–Ge": 2.403, "Si–Si": 2.367}, "band_gap_eV": {"HSE06": 1.003, "HSE06 with spin–orbit coupling": 0.925}, "HSE06_valleys_above_conduction_edge_eV": {"Δ": [0.05, 0.04, 0.0], "X": [0.18, 0.15, 0.09], "L": [0.11, 0.12, 0.1, 0.13], "Γ": [0.69]}, "splitting_of_top_two_valence_bands_from_its_parents_under_this_strain_eV": 0.0, "small_cells_own_highest_level_above_the_valence_edge_eV": 0.003, "structure_before_relaxing": {"cell_A": [[7.914, 0.0, 0.0], [0.0, 7.914, 0.0], [0.0, 0.0, 11.192]], "symbols": ["Ge", "Ge", "Ge", "Ge", "Si", "Ge", "Ge", "Ge", "Ge", "Ge", "Ge", "Ge", "Si", "Si", "Ge", "Ge", "Ge", "Ge", "Ge", "Si", "Ge", "Ge", "Ge", "Ge", "Ge", "Ge", "Si", "Ge", "Si", "Ge", "Si", "Si"], "positions_A": [[0.0, 0.0, 0.7], [1.978, 0.0, 2.098], [1.978, 1.978, 3.498], [0.0, 1.978, 4.896], [0.0, 0.0, 6.296], [1.978, 0.0, 7.694], [1.978, 1.978, 9.094], [0.0, 1.978, 10.492], [0.0, 3.957, 0.7], [1.978, 3.957, 2.098], [1.978, 5.935, 3.498], [0.0, 5.935, 4.896], [0.0, 3.957, 6.296], [1.978, 3.957, 7.694], [1.978, 5.935, 9.094], [0.0, 5.935, 10.492], [3.957, 0.0, 0.7], [5.935, 0.0, 2.098], [5.935, 1.978, 3.498], [3.957, 1.978, 4.896], [3.957, 0.0, 6.296], [5.935, 0.0, 7.694], [5.935, 1.978, 9.094], [3.957, 1.978, 10.492], [3.957, 3.957, 0.7], [5.935, 3.957, 2.098], [5.935, 5.935, 3.498], [3.957, 5.935, 4.896], [3.957, 3.957, 6.296], [5.935, 3.957, 7.694], [5.935, 5.935, 9.094], [3.957, 5.935, 10.492]]}, "structure_after_relaxing": {"cell_A": [[7.914, 0.0, 0.0], [0.0, 7.914, 0.0], [0.0, 0.0, 11.171]], "symbols": ["Ge", "Ge", "Ge", "Ge", "Si", "Ge", "Ge", "Ge", "Ge", "Ge", "Ge", "Ge", "Si", "Si", "Ge", "Ge", "Ge", "Ge", "Ge", "Si", "Ge", "Ge", "Ge", "Ge", "Ge", "Ge", "Si", "Ge", "Si", "Ge", "Si", "Si"], "positions_A": [[-0.004, -0.005, 0.7], [1.989, -0.004, 2.1], [2.006, 1.983, 3.525], [-0.0, 1.983, 4.945], [-0.008, -0.012, 6.29], [1.959, -0.006, 7.651], [1.974, 2.008, 9.035], [-0.0, 1.987, 10.468], [-0.008, 3.963, 0.706], [1.984, 3.962, 2.094], [1.974, 5.932, 3.51], [-0.024, 5.93, 4.917], [0.017, 3.968, 6.311], [1.984, 3.962, 7.631], [2.005, 5.904, 9.051], [-0.023, 5.928, 10.438], [3.963, -0.035, 0.668], [5.927, -0.027, 2.13], [5.909, 1.987, 3.533], [3.957, 2.009, 4.921], [3.965, 0.02, 6.262], [5.955, -0.028, 7.68], [5.94, 1.983, 9.057], [3.958, 1.982, 10.46], [3.967, 3.992, 0.674], [5.931, 3.985, 2.125], [5.938, 5.928, 3.517], [3.979, 5.905, 4.894], [3.938, 3.94, 6.284], [5.928, 3.983, 7.657], [5.91, 5.93, 9.072], [3.979, 5.932, 10.431]]}}, "superlattice_before_relaxing": {"cell_A": [[7.914, 0.0, 0.0], [0.0, 7.914, 0.0], [0.0, 0.0, 32.704]], "symbols": ["Si", "Si", "Si", "Si", "Si", "Si", "Si", "Si", "Si", "Si", "Si", "Si", "Si", "Si", "Si", "Si", "Si", "Si", "Si", "Si", "Si", "Si", "Si", "Si", "Si", "Si", "Si", "Si", "Si", "Ge", "Si", "Si", "Si", "Si", "Si", "Si", "Si", "Si", "Si", "Si", "Si", "Si", "Si", "Si", "Si", "Si", "Si", "Si", "Ge", "Ge", "Ge", "Ge", "Si", "Ge", "Ge", "Ge", "Ge", "Ge", "Ge", "Ge", "Si", "Si", "Ge", "Ge", "Ge", "Ge", "Ge", "Si", "Ge", "Ge", "Ge", "Ge", "Ge", "Ge", "Si", "Ge", "Si", "Ge", "Si", "Si", "Ge", "Ge", "Ge", "Ge", "Ge", "Ge", "Ge", "Ge", "Ge", "Ge", "Ge", "Si", "Ge", "Ge", "Si", "Ge"], "positions_A": [[0.003, 0.0, 0.67], [1.978, 0.0, 1.993], [1.978, 1.975, 3.317], [0.004, 1.975, 4.646], [0.001, 0.0, 5.981], [1.978, 0.0, 7.309], [1.978, 1.978, 8.637], [0.003, 1.974, 9.972], [7.914, 3.957, 0.664], [1.978, 3.957, 1.992], [1.978, 5.939, 3.317], [0.004, 5.939, 4.646], [0.025, 3.957, 5.96], [1.978, 3.957, 7.308], [1.978, 5.936, 8.637], [0.003, 5.939, 9.972], [3.954, 0.0, 0.67], [5.935, 0.0, 1.994], [5.935, 1.979, 3.323], [3.953, 1.975, 4.646], [3.956, 0.0, 5.981], [5.935, 0.0, 7.31], [5.935, 1.954, 8.658], [3.954, 1.974, 9.972], [3.957, 3.957, 0.664], [5.935, 3.957, 1.993], [5.935, 5.935, 3.323], [3.953, 5.939, 4.646], [3.932, 3.957, 5.96], [5.935, 3.957, 7.309], [5.935, 5.96, 8.658], [3.954, 5.939, 9.972], [0.003, 0.0, 11.301], [1.978, 0.0, 12.624], [1.978, 1.975, 13.948], [0.004, 1.975, 15.277], [7.914, 3.957, 11.295], [1.978, 3.957, 12.623], [1.978, 5.939, 13.948], [0.004, 5.939, 15.277], [3.954, 0.0, 11.301], [5.935, 0.0, 12.625], [5.935, 1.979, 13.954], [3.953, 1.975, 15.277], [3.957, 3.957, 11.295], [5.935, 3.957, 12.624], [5.935, 5.935, 13.954], [3.953, 5.939, 15.277], [7.91, 7.909, 16.647], [1.989, 7.91, 18.047], [2.006, 1.983, 19.472], [7.913, 1.983, 20.891], [7.906, 7.902, 22.236], [1.959, 7.908, 23.598], [1.974, 2.008, 24.982], [7.914, 1.987, 26.415], [7.906, 3.963, 16.652], [1.984, 3.962, 18.041], [1.974, 5.932, 19.457], [7.89, 5.93, 20.864], [0.017, 3.968, 22.257], [1.984, 3.962, 23.578], [2.005, 5.904, 24.998], [7.891, 5.928, 26.385], [3.963, 7.879, 16.615], [5.927, 7.887, 18.077], [5.909, 1.987, 19.479], [3.957, 2.009, 20.868], [3.965, 0.02, 22.209], [5.955, 7.886, 23.627], [5.94, 1.983, 25.004], [3.958, 1.982, 26.406], [3.967, 3.992, 16.621], [5.931, 3.985, 18.072], [5.938, 5.928, 19.463], [3.979, 5.905, 20.841], [3.938, 3.94, 22.231], [5.928, 3.983, 23.604], [5.91, 5.93, 25.019], [3.979, 5.932, 26.378], [7.91, 7.909, 27.818], [1.989, 7.91, 29.218], [2.006, 1.983, 30.643], [7.913, 1.983, 32.063], [7.906, 3.963, 27.824], [1.984, 3.962, 29.212], [1.974, 5.932, 30.628], [7.89, 5.93, 32.035], [3.963, 7.879, 27.786], [5.927, 7.887, 29.248], [5.909, 1.987, 30.651], [3.957, 2.009, 32.039], [3.967, 3.992, 27.792], [5.931, 3.985, 29.243], [5.938, 5.928, 30.635], [3.979, 5.905, 32.012]]}, "superlattice_after_relaxing": {"cell_A": [[7.914, 0.0, 0.0], [0.0, 7.914, 0.0], [0.0, 0.0, 32.704]], "symbols": ["Si", "Si", "Si", "Si", "Si", "Si", "Si", "Si", "Si", "Si", "Si", "Si", "Si", "Si", "Si", "Si", "Si", "Si", "Si", "Si", "Si", "Si", "Si", "Si", "Si", "Si", "Si", "Si", "Si", "Ge", "Si", "Si", "Si", "Si", "Si", "Si", "Si", "Si", "Si", "Si", "Si", "Si", "Si", "Si", "Si", "Si", "Si", "Si", "Ge", "Ge", "Ge", "Ge", "Si", "Ge", "Ge", "Ge", "Ge", "Ge", "Ge", "Ge", "Si", "Si", "Ge", "Ge", "Ge", "Ge", "Ge", "Si", "Ge", "Ge", "Ge", "Ge", "Ge", "Ge", "Si", "Ge", "Si", "Ge", "Si", "Si", "Ge", "Ge", "Ge", "Ge", "Ge", "Ge", "Ge", "Ge", "Ge", "Ge", "Ge", "Si", "Ge", "Ge", "Si", "Ge"], "positions_A": [[-0.006, -0.001, 0.698], [1.982, -0.001, 1.996], [1.978, 1.972, 3.325], [0.007, 1.974, 4.658], [0.002, -0.003, 5.987], [1.978, -0.002, 7.314], [1.978, 1.977, 8.637], [0.005, 1.974, 9.969], [7.909, 3.956, 0.699], [1.982, 3.956, 2.004], [1.983, 5.94, 3.323], [0.005, 5.939, 4.649], [0.027, 3.958, 5.965], [1.978, 3.957, 7.312], [1.978, 5.935, 8.639], [0.005, 5.939, 9.971], [3.964, 0.022, 0.682], [5.933, 0.007, 2.017], [5.936, 1.978, 3.348], [3.95, 1.974, 4.659], [3.955, -0.001, 5.99], [5.936, -0.001, 7.314], [5.936, 1.953, 8.659], [3.953, 1.974, 9.97], [3.962, 3.933, 0.682], [5.933, 3.949, 2.016], [5.931, 5.934, 3.334], [3.952, 5.939, 4.657], [3.931, 3.957, 5.968], [5.936, 3.957, 7.312], [5.936, 5.96, 8.661], [3.952, 5.939, 9.971], [0.007, 0.0, 11.297], [1.979, 0.001, 12.626], [1.979, 1.979, 13.951], [-0.009, 1.976, 15.257], [7.915, 3.956, 11.29], [1.978, 3.956, 12.619], [1.977, 5.935, 13.944], [-0.002, 5.939, 15.262], [3.95, -0.0, 11.297], [5.936, -0.001, 12.611], [5.935, 1.977, 13.932], [3.966, 1.979, 15.261], [3.956, 3.957, 11.291], [5.936, 3.958, 12.612], [5.937, 5.937, 13.937], [3.959, 5.936, 15.254], [7.905, 7.918, 16.637], [1.983, 7.925, 18.047], [1.999, 1.986, 19.483], [7.912, 1.985, 20.902], [7.905, 7.899, 22.235], [1.959, 7.908, 23.595], [1.973, 2.011, 24.977], [7.915, 1.991, 26.417], [7.907, 3.954, 16.619], [1.975, 3.949, 18.034], [1.972, 5.932, 19.439], [7.891, 5.93, 20.856], [0.017, 3.973, 22.257], [1.985, 3.964, 23.573], [2.006, 5.903, 24.995], [7.891, 5.924, 26.383], [3.967, 7.912, 16.628], [5.932, 7.894, 18.083], [5.915, 1.992, 19.483], [3.959, 2.012, 20.866], [3.966, 0.019, 22.203], [5.955, 7.885, 23.626], [5.94, 1.985, 25.003], [3.956, 1.984, 26.403], [3.965, 3.96, 16.623], [5.939, 3.98, 18.061], [5.94, 5.926, 19.453], [3.978, 5.904, 20.829], [3.938, 3.942, 22.226], [5.927, 3.986, 23.601], [5.91, 5.929, 25.017], [3.979, 5.93, 26.372], [7.912, 7.907, 27.811], [1.99, 7.905, 29.213], [2.014, 1.977, 30.636], [7.914, 1.977, 32.035], [7.905, 3.965, 27.835], [1.992, 3.966, 29.219], [1.98, 5.937, 30.639], [7.883, 5.936, 32.03], [3.96, 7.876, 27.778], [5.925, 7.885, 29.234], [5.901, 1.975, 30.643], [3.958, 1.976, 32.047], [3.967, 3.995, 27.789], [5.922, 3.986, 29.251], [5.933, 5.938, 30.633], [3.987, 5.936, 32.033]]}, "run_times": ["r²SCAN+rVV10 relaxation of a strained layer in VASP, 2 runs (32 atoms): 512 to 1,491 s each on 16 vCPUs (AMD EPYC).", "r²SCAN and HSE06 levels of a strained layer in VASP, 2 runs (32 atoms): 498 to 3,359 s each on 16 vCPUs (AMD EPYC).", "r²SCAN levels of a strained layer, without and with spin–orbit coupling, in VASP, 2 runs (32 atoms): 168 to 682 s each on 16 vCPUs (AMD EPYC, Intel Xeon).", "r²SCAN relaxation of the superlattice in VASP (96 atoms): 780 s on 60 vCPUs (AMD EPYC)."]}